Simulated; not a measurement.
{"formula": "SrAg3Al", "space_group": "Cmcm", "property": "orbital make-up of the electronic states", "method": {"name": "r²SCAN, with Löwdin's projections of the states", "program": "our DFT code", "known_error": "In our tests on 61 crystals, our DFT code and VASP agreed within 0.05 eV on a centre and 1 point on a share nine times in ten, but another choice of orbitals often changes a share by 10 to 60% of itself, and typically moves a centre by 0.1 eV, or by 0.3 for an early metal's d and 0.7 for a metal's p."}, "notes": ["Our DFT code projects the states on free atoms' orbitals, made orthogonal by Löwdin's method, and our own script averages over energy, so counts and shares are approximate.", "A shell's centre is the mean energy of the middle 80% of its filled states, over all its element's atoms, and its marks are the means around their 10% and 90% points. Its count includes its share of the bonds, so a formally empty shell has one too.", "Energies are from the Fermi level, and states are counted down to −12 eV, or −17 for Al 3p. A shell may have gaps between its marks, so its centre is a mean and needn't be a level. Weight in a distant band can pull a mark far out, and the centre too.", "Densities of states are of both spins, and are converged to about 5%, except beside narrow peaks and in dips. Those at the Fermi level are averaged over about 0.1 eV, so beside a steep edge they take in its tail.", "The rest of the states lies in shells that aren't named, such as most elements' outer s, or in no orbital, as between the atoms. Most metals' empty p shells aren't projected on, so their neighbours' counts and shares take in part of that weight.", "The empty d shell of Sr is projected on for the shares, and not for the counts.", "The d shell of Sr is wide enough to take in part of the neighbours' states, so its weight at the Fermi level can be too high."], "structure": {"cell": {"a": 6.232, "b": 12.754, "c": 5.453}, "sites": [["Sr", "4c", 0, 0.3861, 0.25], ["Ag", "4c", 0, 0.816, 0.25], ["Ag", "8g", 0.2341, 0.1423, 0.25], ["Al", "4a", 0, 0, 0]], "relaxed_in": "r²SCAN", "starting_structure": "a calculated one from the Alexandria database"}, "values": {"filled_shells": {"Ag 4d": {"electrons_per_atom": 9.8, "centre_eV": -5.13, "lower_mark_eV": -6.0, "upper_mark_eV": -4.2}, "Al 3p": {"electrons_per_atom": 2.8, "centre_eV": -3.06, "lower_mark_eV": -6.6, "upper_mark_eV": -0.5}}, "states_at_the_fermi_level_per_eV_per_atom": 0.37, "mean_states_per_eV_per_atom_in_ranges_from_the_fermi_level": {"−1.5 to 0 eV": 0.34, "−0.3 to 0 eV": 0.4, "0 to 0.3 eV": 0.37, "0 to 1.5 eV": 0.38}, "shares_at_the_fermi_level_percent": {"Sr 4d": 29, "Al 3p": 28, "Ag 4d": 7, "the rest": 37}, "states_at_the_fermi_level_per_eV_per_atom_of_its_element": {"Sr 4d": 0.54, "Ag 4d": 0.042, "Al 3p": 0.51}}, "ground_state": {"method": "r²SCAN", "program": "our DFT code", "energy_above_hull_meV_per_atom": 68, "magnetic_order": "none"}, "notes_on_the_results": {"notes": ["Within 1.5 eV of the Fermi level the density of states, per eV and atom and averaged over about 0.1 eV, is highest (0.42) at −0.20 eV. Within 1.5 eV of the Fermi level it is lowest (0.28) at −0.45 eV."]}, "run_times": {"this_property": ["Our DFT code, r²SCAN single point with density of states, 2 runs (10 atoms, 7×7×7 k-mesh, 12×12×12 k-mesh for the density of states): 16 s each on 16 vCPUs (AMD EPYC).", "Of these, the runs added for the analysis of the shells (methods run: r²SCAN) used 4.3 vCPU-minutes.", "Of these, the runs added for the analysis of the Fermi level (methods run: r²SCAN) used 4.3 vCPU-minutes.", "A calculation may also rest on runs that weren't added for it."]}}